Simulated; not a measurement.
{"material": "amorphous SiO₂/largely crystalline HfO₂ with an oxide layer of 75% Ce and 25% Dy", "family": "dipole layers between amorphous silica and largely crystalline hafnia", "design": {"dopant": "Ce", "codopant": "Dy", "share": 25}, "added_cations_1e14_per_cm2": {"Ce": 5.44, "Dy": 1.81}, "method": "Learned potentials made this structure. NEP89 quenched the two films, and PET-MAD relaxed them, and then, with every mass set to 25 u, melted the middle of the stack at 5000 K, held it at 3200 K for 4.5 ps, cooled it to 1400 K in 9 ps and then to 100 K, and relaxed it. r²SCAN in our DFT code at 500 eV (PAW, Γ point, dipole correction) then relaxed it for up to 12 steps, towards 0.12 eV/Å. Atoms tagged 0 stayed where the potentials put them, and those tagged 2 moved as one body. The undoped stacks' and crystalline oxides' values were calculated beforehand in our DFT code, with the same PAW files. A threshold shift is the vacuum step of a blank, which is the same stack with a layer of HfO₂, less this stack's. The learned potential is poor for open 4f shells, so it melted Y in place of Dy, and only the DFT relaxation tells the two apart. There Dy is trivalent, with its 4f electrons held in the core, so their levels are left out of the gap.", "check_against_measurements": "This method missed its check: for six elements, differences between mean shifts were 0.32 V off, where 0.25 was allowed and predicting no change gives 0.44. That supports a large change's direction, and not its size. The other quantities are unchecked. No measured shift was compared for Ce. Measured with Dy alone, in other stacks: about −0.25 V from a 1 nm cap, of which an unknown share reached the interface (Van Elshocht et al., Journal of Vacuum Science and Technology B 27, 209, 2009).", "limits": "There is no silicon channel, gate metal or fixed charge, and the layer was put at the interface by hand. The potentials have no explicit long-range electrostatics. PET-MAD's energies favour large dipoles more than r²SCAN's do, so it probably exaggerates differences between layers. The slab's free faces can set its gap. The melt's height is fixed by an assumed volume for each oxide, which the added thickness mostly repeats.", "note": "This is one small glass. Its step scatters from glass to glass by 0.6 to 1.2 V, depending on the layer, so only the mean of many is a prediction. A state's shares are as our DFT code divides it among the atoms, and another division would give other shares.", "caution": "Some of these results are doubtful; see the notes after them.", "zero_of_the_shifts": "The blank only adds HfO₂ to HfO₂, which should shift nothing, yet its vacuum step lies 0.26 ± 0.05 V from that of the stack with no layer, for an unknown cause. So the zero of these shifts is unsure by about that much, and those from the blank were mostly more negative than the measured ones.", "threshold_shift_of_all_cells_V": {"mean": -0.391, "standard_error": 0.057, "cells": 126, "mean_from_the_stack_with_no_layer": -0.13}, "r2SCAN": {"vacuum_step_hafnia_less_silica_eV": -1.171, "slab_gap_eV": 1.443, "highest_filled_state_shares": {"O": 0.96, "Si": 0.0, "Hf": 0.04, "Ce": 0.0, "Dy": 0.0}, "lowest_empty_state_shares": {"O": 0.04, "Si": 0.0, "Hf": 0.0, "Ce": 0.96, "Dy": 0.0}, "threshold_shift_V": -0.447, "largest_force_left_eV_per_angstrom": 0.854, "dopants": {"Ce": {"effective_coordination_number": 5.25, "oxygen_bond_angstrom": 2.246, "share_of_its_oxygens_on_Si": 0.52, "share_of_its_oxygens_on_Hf": 0.41}, "Dy": {"effective_coordination_number": 5.34, "oxygen_bond_angstrom": 2.28, "share_of_its_oxygens_on_Si": 0.45, "share_of_its_oxygens_on_Hf": 0.64}}, "Si_O_Si_bridges": 41, "oxygens_on_one_Si": 15, "O_O_bonds": 0}, "structure_from_the_learned_potentials": {"cell_angstrom": [10.5, 10.5, 30.0], "elements": "O O O O O O Si Si O Si Si O Si Si O O O Si O O O O O Si O Si O O O O O O Si O O Si Si Si O Si O O O O Si O O O Si O O Si Si Si O Si O O O Si O Si O O O Si O O O Si O O O Hf O Hf O O Hf O O O O O Hf Hf O O O O O O Hf O Hf O O O O Hf O O O O O O Hf Hf Hf Hf O O Hf O O O Hf Hf O O O Hf O O O Hf Hf Hf O Hf O O O Hf Hf O O Hf O O O O O Hf O Ce Ce O Ce O O O Ce Dy Ce O O O O Ce O O Dy O O O O", "tags": "01001011010111000000111110000110010111011001010100001110001000111111111121122112221212221211211211112221111212112222212221212222212112111211211111111111111111111111111", "positions_angstrom": [[6.141, 8.973, 7.758], [6.678, 7.813, 20.643], [9.391, 1.949, 9.518], [10.166, 5.298, 6.712], [1.184, 7.842, 10.317], [6.963, 2.756, 8.87], [8.33, 3.239, 9.679], [0.213, 1.344, 14.149], [1.742, 6.793, 5.94], [4.699, 8.917, 10.943], [8.683, 5.002, 7.318], [8.852, 0.147, 11.599], [9.545, 9.536, 12.662], [1.209, 5.292, 17.127], [5.403, 3.307, 6.913], [3.148, 7.397, 8.117], [1.824, 9.548, 8.441], [3.17, 6.574, 6.712], [3.683, 3.306, 8.89], [4.172, 9.455, 9.507], [5.913, 9.857, 11.488], [8.042, 8.889, 13.383], [8.015, 6.098, 12.661], [3.11, 3.704, 10.386], [5.143, 7.353, 10.693], [0.199, 6.823, 6.462], [8.494, 9.266, 7.034], [4.538, 7.1, 5.984], [6.724, 8.22, 5.463], [0.221, 2.199, 12.78], [6.652, 9.368, 17.019], [7.877, 6.436, 7.097], [0.592, 8.653, 9.028], [1.568, 3.399, 10.783], [10.077, 9.801, 9.511], [9.032, 0.404, 9.985], [0.914, 8.026, 11.906], [8.182, 7.265, 13.783], [7.638, 0.006, 9.272], [8.641, 4.587, 12.502], [6.906, 4.856, 17.0], [3.407, 5.007, 6.964], [8.854, 4.558, 8.891], [1.872, 4.107, 13.417], [5.357, 8.448, 6.401], [10.223, 4.736, 12.113], [4.016, 9.436, 6.743], [8.441, 3.877, 13.925], [8.147, 7.855, 6.252], [7.968, 3.675, 6.633], [6.979, 1.038, 6.925], [7.304, 10.127, 7.746], [5.15, 3.717, 12.401], [4.944, 5.798, 10.339], [9.768, 7.987, 12.021], [4.506, 4.257, 7.879], [0.11, 7.644, 7.864], [5.345, 5.358, 8.793], [7.038, 7.054, 14.934], [3.329, 9.028, 8.191], [9.567, 7.525, 5.484], [6.842, 2.643, 7.26], [8.121, 3.647, 11.228], [0.825, 9.62, 12.457], [3.596, 9.063, 12.128], [0.092, 7.758, 15.703], [3.382, 5.321, 10.527], [2.705, 4.76, 16.805], [5.769, 4.847, 11.372], [0.868, 3.606, 12.255], [1.848, 7.199, 12.94], [3.987, 2.959, 11.528], [10.321, 3.648, 24.535], [3.338, 9.379, 19.121], [10.282, 0.056, 20.698], [10.319, 10.338, 23.01], [5.069, 9.22, 22.723], [6.715, 5.312, 20.81], [4.945, 6.622, 20.37], [5.068, 6.498, 22.524], [5.07, 3.968, 22.714], [6.817, 3.649, 24.533], [10.306, 2.582, 20.584], [8.569, 9.223, 22.717], [5.196, 1.517, 20.427], [6.819, 5.087, 23.004], [10.322, 6.454, 24.475], [10.317, 1.205, 24.487], [4.981, 5.282, 18.756], [1.568, 9.218, 22.718], [8.501, 8.201, 19.017], [3.234, 5.415, 20.825], [1.568, 7.746, 24.107], [3.493, 2.672, 20.335], [3.605, 3.697, 18.481], [8.57, 3.973, 22.721], [3.384, 10.077, 16.899], [7.17, 1.486, 15.839], [1.971, 0.42, 18.95], [6.758, 9.262, 19.182], [5.077, 1.247, 22.526], [8.569, 6.5, 22.521], [3.316, 8.894, 24.537], [6.837, 0.078, 20.868], [3.342, 7.933, 20.594], [5.026, 7.981, 18.663], [6.882, 4.169, 19.061], [1.569, 2.499, 24.112], [8.528, 6.791, 20.473], [5.068, 7.747, 24.11], [10.41, 4.321, 17.046], [10.396, 5.301, 20.902], [10.321, 5.085, 23.004], [3.32, 6.452, 24.479], [1.574, 6.495, 22.521], [10.317, 8.895, 24.534], [3.319, 10.332, 23.009], [10.251, 9.259, 19.054], [6.818, 6.455, 24.478], [6.819, 8.896, 24.536], [8.57, 1.253, 22.526], [1.692, 1.649, 20.449], [1.571, 3.966, 22.717], [1.184, 8.834, 15.197], [3.32, 3.646, 24.534], [3.32, 5.084, 23.004], [8.568, 7.75, 24.106], [5.071, 2.501, 24.108], [3.322, 1.204, 24.478], [8.57, 1.456, 20.306], [1.565, 1.246, 22.529], [1.57, 8.336, 18.852], [4.947, 0.011, 14.45], [6.819, 10.338, 23.011], [10.216, 4.1, 19.221], [8.288, 0.179, 18.746], [6.912, 2.645, 20.606], [8.57, 2.5, 24.113], [3.395, 0.123, 20.902], [4.094, 7.185, 15.289], [6.824, 1.206, 24.486], [10.482, 0.242, 17.543], [6.116, 2.487, 12.84], [1.591, 6.798, 20.415], [8.571, 2.907, 18.634], [5.226, 0.729, 16.653], [1.641, 1.282, 16.899], [9.62, 0.086, 14.02], [2.876, 9.386, 14.105], [5.106, 0.115, 18.935], [1.183, 5.684, 18.709], [3.556, 2.301, 16.963], [2.918, 5.668, 14.34], [8.449, 3.491, 15.985], [6.559, 0.472, 13.121], [1.054, 6.475, 16.049], [1.568, 3.014, 18.768], [8.598, 5.404, 19.052], [9.737, 8.41, 16.876], [5.85, 6.812, 16.597], [10.13, 1.988, 15.527], [4.615, 4.556, 13.684], [8.643, 10.386, 16.406], [9.617, 7.162, 14.557], [5.42, 2.709, 18.593], [10.329, 7.829, 20.646], [1.733, 0.898, 14.555]]}, "structure_after_r2SCAN": {"cell_angstrom": [10.5, 10.5, 30.0], "elements": "O O O O O O Si Si O Si Si O Si Si O O O Si O O O O O Si O Si O O O O O O Si O O Si Si Si O Si O O O O Si O O O Si O O Si Si Si O Si O O O Si O Si O O O Si O O O Si O O O Hf O Hf O O Hf O O O O O Hf Hf O O O O O O Hf O Hf O O O O Hf O O O O O O Hf Hf Hf Hf O O Hf O O O Hf Hf O O O Hf O O O Hf Hf Hf O Hf O O O Hf Hf O O Hf O O O O O Hf O Ce Ce O Ce O O O Ce Dy Ce O O O O Ce O O Dy O O O O", "tags": "01001011010111000000111110000110010111011001010100001110001000111111111121122112221212221211211211112221111212112222212221212222212112111211211111111111111111111111111", "positions_angstrom": [[6.141, 8.973, 7.758], [6.53, 7.582, 20.262], [9.391, 1.949, 9.518], [10.166, 5.298, 6.712], [1.115, 7.774, 10.29], [6.963, 2.756, 8.87], [8.329, 3.224, 9.641], [0.257, 1.368, 13.901], [1.742, 6.793, 5.94], [4.7, 8.867, 10.922], [8.683, 5.002, 7.318], [8.802, 0.116, 11.565], [9.542, 9.555, 12.634], [1.11, 5.073, 16.783], [5.403, 3.307, 6.913], [3.148, 7.397, 8.117], [1.824, 9.548, 8.441], [3.17, 6.574, 6.712], [3.683, 3.306, 8.89], [4.172, 9.455, 9.507], [5.914, 9.771, 11.503], [8.111, 8.9, 13.486], [7.973, 6.084, 12.426], [3.076, 3.713, 10.343], [5.177, 7.324, 10.66], [0.199, 6.823, 6.462], [8.494, 9.266, 7.034], [4.538, 7.1, 5.984], [6.724, 8.22, 5.463], [0.156, 2.143, 12.491], [6.423, 8.954, 16.67], [7.877, 6.436, 7.097], [0.592, 8.653, 9.028], [1.511, 3.418, 10.583], [10.077, 9.801, 9.511], [9.032, 0.404, 9.968], [0.817, 7.967, 11.861], [8.22, 7.207, 13.574], [7.638, 0.006, 9.272], [8.593, 4.575, 12.363], [6.776, 4.689, 16.658], [3.407, 5.007, 6.964], [8.854, 4.558, 8.891], [1.813, 3.989, 13.207], [5.357, 8.448, 6.401], [10.169, 4.728, 11.942], [4.016, 9.436, 6.743], [8.392, 3.878, 13.779], [8.147, 7.855, 6.252], [7.968, 3.675, 6.633], [6.979, 1.038, 6.925], [7.304, 10.127, 7.746], [5.102, 3.668, 12.366], [4.935, 5.779, 10.328], [9.666, 7.96, 12.026], [4.506, 4.257, 7.879], [0.11, 7.644, 7.864], [5.345, 5.358, 8.793], [7.003, 6.962, 14.654], [3.329, 9.028, 8.191], [9.567, 7.525, 5.484], [6.842, 2.643, 7.26], [8.049, 3.587, 11.172], [0.775, 9.562, 12.35], [3.551, 8.922, 12.06], [0.069, 7.587, 15.509], [3.362, 5.328, 10.521], [2.531, 4.43, 16.362], [5.721, 4.817, 11.373], [0.788, 3.575, 12.035], [1.725, 7.131, 12.893], [3.895, 2.959, 11.521], [10.135, 3.417, 24.149], [3.206, 9.079, 18.838], [10.041, -0.125, 20.269], [10.134, 10.108, 22.624], [4.884, 8.989, 22.336], [6.495, 5.086, 20.437], [4.802, 6.373, 20.016], [4.883, 6.267, 22.137], [4.884, 3.738, 22.327], [6.632, 3.418, 24.146], [10.085, 2.385, 20.192], [8.384, 8.993, 22.331], [4.997, 1.318, 20.066], [6.634, 4.856, 22.617], [10.136, 6.224, 24.089], [10.132, 0.974, 24.1], [4.779, 5.061, 18.365], [1.383, 8.988, 22.332], [8.415, 8.321, 18.817], [3.103, 5.141, 20.466], [1.383, 7.515, 23.72], [3.233, 2.383, 19.904], [3.391, 3.471, 18.136], [8.385, 3.743, 22.335], [3.242, 9.869, 16.499], [7.129, 1.168, 15.337], [1.582, -0.084, 18.636], [6.55, 9.075, 18.845], [4.891, 1.017, 22.14], [8.384, 6.27, 22.134], [3.131, 8.664, 24.151], [6.631, -0.129, 20.504], [3.191, 7.694, 20.322], [4.832, 7.757, 18.354], [6.693, 4.001, 18.706], [1.384, 2.269, 23.725], [8.424, 6.714, 20.111], [4.883, 7.517, 23.723], [10.188, 4.325, 16.727], [10.251, 5.111, 20.512], [10.136, 4.854, 22.617], [3.134, 6.221, 24.093], [1.388, 6.265, 22.135], [10.132, 8.665, 24.148], [3.134, 10.102, 22.622], [10.393, 9.021, 18.653], [6.633, 6.224, 24.092], [6.634, 8.666, 24.149], [8.385, 1.022, 22.14], [1.395, 1.338, 20.055], [1.386, 3.736, 22.331], [0.984, 8.819, 15.054], [3.135, 3.415, 24.148], [3.135, 4.854, 22.618], [8.383, 7.52, 23.719], [4.885, 2.27, 23.722], [3.136, 0.973, 24.092], [8.328, 1.242, 19.853], [1.38, 1.015, 22.142], [1.56, 7.9, 18.407], [4.852, -0.049, 14.284], [6.634, 10.108, 22.624], [10.034, 3.925, 18.869], [7.62, 0.277, 18.178], [6.719, 2.448, 20.222], [8.384, 2.27, 23.726], [3.186, -0.113, 20.512], [3.983, 7.155, 15.006], [6.638, 0.975, 24.1], [10.081, 0.119, 17.242], [6.088, 2.448, 12.731], [1.492, 6.497, 20.06], [8.392, 2.801, 18.236], [5.078, 0.592, 16.414], [1.426, 0.994, 16.594], [9.63, 0.152, 13.919], [2.866, 9.275, 14.045], [4.86, -0.1, 18.586], [1.251, 5.264, 18.4], [3.37, 2.012, 16.683], [2.834, 5.546, 14.12], [8.378, 3.268, 15.765], [6.601, 0.478, 13.075], [1.113, 6.37, 15.829], [1.298, 2.624, 18.319], [8.415, 5.308, 18.72], [9.694, 8.094, 16.743], [5.76, 6.667, 16.26], [10.326, 2.145, 15.249], [4.612, 4.441, 13.704], [8.37, 9.945, 16.126], [9.593, 6.922, 14.407], [5.236, 2.516, 18.224], [10.291, 7.629, 20.242], [1.747, 0.813, 14.262]]}, "notes_on_the_results": {"known_limit": "Where our DFT code holds a lanthanide's 4f shell in the core, it uses pslibrary's PAW files with an added f projector. That projector was set by agreement with VASP, so a repeat in VASP isn't wholly independent. "}, "run_times": ["melt and quench of 2 cells with the learned potential PET-MAD, 64 runs (167 atoms): 2,269 to 6,037 s each on 4 vCPUs (AMD EPYC, Intel Xeon).", "r²SCAN relaxation in our DFT code, 127 runs (167 atoms): 453 to 4,989 s each on 16 vCPUs (AMD EPYC, Intel Xeon).", "HSE06 single point in our DFT code, 4 runs (167 atoms): 740 to 1,771 s each on 16 vCPUs (Intel Xeon).", "r²SCAN relaxation in our DFT code, with no result as it passed its time limit: 21,604 s on 16 vCPUs (Intel Xeon)."]}